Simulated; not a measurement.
{"formula": "C28H24O4", "space_group": "P-1", "property": "refractive index and optical absorption", "method": {"name": "r²SCAN+rVV10 by independent particles, moved to HSE06's gap, without excitons, local fields, phonons or spin–orbit coupling", "program": "dft", "known_error": "In our tests on three crystals of molecules or rare-gas atoms the refractive index was 6 to 9% too high, partly because their relaxed cells are denser than the measured ones."}, "notes": ["Local fields, which are strong in a molecule or a molecular ion, would lower the index most along its bonds, and can halve the birefringence, though they hardly changed a carbonate's.", "The onsets rest on HSE06's gap, which is too narrow in such crystals, and leave out excitons, which lower a real edge and so take back much of that error, or reverse it. In our two tests, that gap lay 0.3 and 0.4 eV above the measured edge of absorption.", "The remaining notes are on the crystal's structure and ground state.", "In a crystal of molecules, the gap in r²SCAN+rVV10 was typically 35 to 45% narrower than by G₀W₀ in our tests."], "caution": "Some of these results are doubtful; see the notes after them.", "values": {"refractive_index_at_long_wavelengths": 1.83, "electronic_permittivity": 3.36, "refractive_index_at_589_nm": 1.95, "refractive_index_at_589_nm_by_polarisation": {"at 41° from b": 1.69, "at 32° from c": 1.91, "at 55° from a": 2.21}, "birefringence_at_long_wavelengths": 0.326, "birefringence_at_589_nm": 0.514, "abbe_number": 6.7, "onset_of_direct_absorption_at_1_per_μm_eV": 3.11, "onset_above_band_gap_eV": 0.04, "onset_of_direct_absorption_at_10_per_μm_eV": 3.11, "direct_absorption_at_589_nm_per_μm": 0, "efficiency_of_an_ideal_solar_cell_0.5_μm_thick_by_direct_absorption_percent": 2.8}, "structure": {"cell": {"a": 5.416, "b": 8.101, "c": 12.174, "alpha": 87.59, "beta": 79.99, "gamma": 86.54}, "sites": [["C", "2i", 0.0246, 0.3202, 0.3501], ["C", "2i", 0.0194, 0.3148, 0.1414], ["C", "2i", 0.0651, 0.7324, 0.7412], ["C", "2i", 0.1389, 0.7369, 0.9398], ["C", "2i", 0.2171, 0.4348, 0.3638], ["C", "2i", 0.26, 0.8407, 0.699], ["C", "2i", 0.2791, 0.8502, 0.5854], ["C", "2i", 0.281, 0.8945, 0.3137], ["C", "2i", 0.2888, 0.2981, 0.7662], ["C", "2i", 0.3197, 0.838, 0.2055], ["C", "2i", 0.3262, 0.2403, 0.6584], ["C", "2i", 0.4353, 0.9322, 0.4935], ["C", "2i", 0.4597, 0.8581, 0.382], ["C", "2i", 0.4646, 0.2582, 0.8353], ["H", "2i", 0.0625, 0.692, 0.0234], ["H", "2i", 0.1479, 0.8718, 0.9375], ["H", "2i", 0.1317, 0.5535, 0.3947], ["H", "2i", 0.1134, 0.97, 0.3445], ["H", "2i", 0.1199, 0.3731, 0.7963], ["H", "2i", 0.1799, 0.8695, 0.1531], ["H", "2i", 0.185, 0.2663, 0.606], ["H", "2i", 0.3313, 0.3841, 0.4241], ["H", "2i", 0.332, 0.6858, 0.9165], ["H", "2i", 0.337, 0.4577, 0.2839], ["H", "2i", 0.373, 0.9026, 0.7473], ["H", "2i", 0.4343, 0.3036, 0.9195], ["O", "2i", 0.1049, 0.7486, 0.556], ["O", "2i", 0.2059, 0.3946, 0.1107]], "relaxed_in": "r²SCAN+rVV10", "starting_structure": "a measured one from the Crystallography Open Database"}, "ground_state": {"method": "r²SCAN+rVV10", "program": "dft", "energy_above_hull_meV_per_atom": 204, "magnetic_order": "none"}, "notes_on_the_results": {"notes": ["Every transition is moved up by 0.66 eV, which makes the least direct gap 3.11 eV, as in HSE06. The band gap in HSE06 is 3.08 eV, and without phonons nothing is absorbed between the two.", "The transition across r²SCAN+rVV10's least direct gap, at Γ, is allowed: its Kane energy 2|p|²/m is 1.60 eV, as a mean over polarisations.", "Some polarisation reaches 1 per μm at 3.11 eV, but from 3.82 to 4.21 eV none does, and only at 4.29 eV do they all. The first polarisation lies at 50° from b and the last at 37° from b, 29° apart. In between, the strongest absorption falls back to 0.00 per μm, at 3.82 eV.", "Up to 10 eV, the mean ε₂, smoothed by 0.1 eV, has 5 peaks, of which the lowest in energy and the most prominent are 5.0 at 3.2 eV, 0.91 at 4.7 eV, 6.6 at 6.0 eV and 1.5 at 7.8 eV.", "Sunlight (AM1.5G) offers 1.5 mA/cm² above the band gap of 3.08 eV, of which a film 500 nm thick on a mirror, with no reflection at its front, absorbs 1.1. With only the radiative loss of a perfect absorber with that gap, a film's efficiency would be 2.8%.", "A weaker band lies below the main absorption, and the onset at 1 per μm may be either's.", "The remaining notes are on the crystal's structure and ground state.", "Its volume ends 7% smaller than in the measured structure from which it began. The calculation leaves out thermal and zero-point expansion."]}, "run_times": {"this_property": ["HSE06 single point with band energies (56 atoms, 24 k-points, bands at 4 k-points): 39 s on 32 vCPUs (Intel Xeon).", "r²SCAN+rVV10 single point with independent-particle optics (56 atoms, 36 k-points, 211 bands, k·p interpolation between the k-points): 54 s on 16 vCPUs (Intel Xeon).", "r²SCAN+rVV10 single point with independent-particle optics (56 atoms, 36 k-points, 1 k-point for the optics, 72 empty bands): 35 s on 16 vCPUs (Intel Xeon).", "Together these used 45 vCPU-minutes."]}}